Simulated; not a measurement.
{"formula": "OsBr6Cl", "space_group": "C2/c", "property": "electric field gradients and quadrupole couplings", "method": {"name": "r²SCAN+rVV10", "program": "dft", "known_error": "These runs use the DFT code's usual PAW data, as the ground state did."}, "notes": ["The gradients are for atoms at rest. Vzz is the tensor's principal value of largest size. A coupling is the size of eQVzz/h, for the isotope's tabulated quadrupole moment Q (Stone, IAEA, INDC(NDS)-0833, 2021). A site's number counts its element's sites in the structure's order.", "Spin–orbit coupling is left out, which can move the gradients at and beside Os. In our tests it moved some heavy elements' by next to nothing, and Bi's in Bi₂Se₃ by over half.", "We haven't compared a gradient at Os with measurement, so the known error doesn't cover it.", "The gradients are those of the magnetic state, whose order, uneven filling of the orbitals or slight distortion can give a site a gradient or an asymmetry that the structure's symmetry forbids. Where it makes a site's atoms differ, the largest is given. An NQR line leaves out the hyperfine field of that order, which would split it.", "The gradient at Os depends on how its open d shell is filled, which spin–orbit coupling, left out here, can change. In our tests on four salts of Fe with nearly degenerate d orbitals, the splittings were mostly 1.6 to 3 times too large.", "The remaining notes are on the crystal's structure and ground state.", "Without a U, the gap in r²SCAN+rVV10 of a compound with moments on an open d shell can be several times too narrow.", "The magnetic orders were compared without spin–orbit coupling, which is strong on Os, and can change which is lowest.", "r²SCAN+rVV10 can choose the wrong magnetic order, or give one to a crystal that really has none."], "caution": "The crystal's structure or ground state is in some doubt; see the notes after the results.", "structure": {"cell": {"a": 10.404, "b": 8.432, "c": 11.168, "beta": 79.77}, "sites": [["Os", "4c", 0.25, 0.25, 0], ["Br", "8f", 0.0257, 0.1726, 0.0783], ["Br", "8f", 0.1832, 0.473, 0.5028], ["Br", "8f", 0.2258, 0.2235, 0.7809], ["Cl", "4e", 0, 0.772, 0.25]], "relaxed_in": "r²SCAN+rVV10", "starting_structure": "a calculated one from the Alexandria database"}, "values": {"sites": {"Os": {"Vzz_1e21_V_per_m2": 20.0, "asymmetry": 0.12, "Vzz_axis": "towards a neighbouring Br", "isotope": "189Os", "quadrupole_coupling_size_MHz": 415, "highest_NQR_line_MHz": 208}, "Br1": {"Vzz_1e21_V_per_m2": 33.5, "asymmetry": 0.74, "isotope": "79Br", "quadrupole_coupling_size_MHz": 250, "highest_NQR_line_MHz": 136}, "Br2": {"Vzz_1e21_V_per_m2": 35.7, "asymmetry": 0.36, "isotope": "79Br", "quadrupole_coupling_size_MHz": 266, "highest_NQR_line_MHz": 136}, "Br3": {"Vzz_1e21_V_per_m2": -52.5, "asymmetry": 0.71, "isotope": "79Br", "quadrupole_coupling_size_MHz": 392, "highest_NQR_line_MHz": 212}, "Cl": {"Vzz_1e21_V_per_m2": 53.3, "asymmetry": 0.05, "isotope": "35Cl", "quadrupole_coupling_size_MHz": 105, "highest_NQR_line_MHz": 52.7}}}, "ground_state": {"method": "r²SCAN+rVV10", "program": "dft", "energy_above_hull_meV_per_atom": 91, "magnetic_order": "antiferromagnetic"}, "notes_on_the_results": {"notes": ["Among the atoms of Os, Vzz lies along 2 different directions.", "By Löwdin's projections in the DFT code, Os's d orbitals hold 6.42 electrons, and dxy + dx²−y² − (dxz + dyz)/2 − dz² is +0.01, with z along the axis of Vzz. These counts move charge from anions to cations, so they compare only between sites with like neighbours, and to about 0.03 electron. A positive imbalance makes Vzz more positive, but uneven p orbitals, which aren't counted, often outweigh it.", "The remaining notes are on the crystal's structure and ground state.", "The crystal's relaxation moved far from the starting structure."]}, "run_times": {"this_property": ["r²SCAN+rVV10 single point with electric field gradients (32 atoms, 48 k-points, spin-polarised): 19 s on 16 vCPUs (AMD EPYC).", "r²SCAN+rVV10 single point (32 atoms, 48 k-points, spin-polarised): 83 s on 16 vCPUs (Intel Xeon).", "Together these used 27 vCPU-minutes."]}}